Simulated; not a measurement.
{"material": "amorphous C₅₄Si₄₆ at 2.572 g/cm³", "nominal_atomic_percent": {"C": 54.0, "Si": 46.0}, "how_its_cells_were_made": "Learned potentials (NEPs) cooled 6 melts of about 100 atoms (starting temperature 3700 to 4100 K) at 8.1 to 34 K/ps, at the stated density. Of several coolings of each, the amorphous one of lowest energy was annealed by the learned potential PET-MAD. The amorphous ones were 6 from the NEP fitted to PBEsol. VASP, in r²SCAN+rVV10 without spin, then relaxed each glass's atoms at 0 K. Springs hindered gas molecules from forming while it was hot. The density is an input. So fast a quench leaves far more dangling bonds than a real film has, and the composition may really crystallise or unmix.", "cell": "Number 2 of 6. One cell's values scatter about the glass's.", "atoms_in_the_cell": {"C": 54, "Si": 46}, "structure": {"method": "A learned potential's quench, last relaxed in r²SCAN+rVV10 by our DFT code.", "cubic_cell_side_angstrom": 10.78, "positions_angstrom": {"C": [[4.33, 8.11, 10.27], [7.31, 6.26, 8.7], [9.23, 2.8, 3.13], [5.11, 1.15, 1.09], [1.55, 0.5, 8.81], [1.5, 4.85, 7.3], [0.98, 4.74, 1.83], [3.43, 9.34, 3.12], [7.36, 0.54, 2.94], [5.38, 4.41, 1.98], [4.05, 3.85, 1.75], [2.51, 2.38, 6.79], [9.67, 6.08, 6.98], [1.68, 8.98, 0.42], [9.82, 10.15, 8.96], [7.24, 6.23, 10.31], [7.85, 8.76, 6.73], [2.34, 3.34, 9.81], [10.65, 10.51, 2.74], [2.73, 5.92, 10.28], [2.47, 7.21, 5.32], [3.3, 1.4, 3.77], [8.95, 5.98, 2.1], [4.83, 10.45, 0.98], [7.71, 4.92, 4.81], [1.67, 7.95, 8.23], [6.62, 10.39, 3.61], [6.24, 7.77, 2.02], [9.19, 8.45, 0.85], [8.7, 8.37, 4.14], [5.25, 3.94, 9.73], [7.39, 2.31, 8.55], [5.49, 6.18, 4.69], [6.66, 3.73, 1.7], [10.77, 5.11, 4.43], [9.82, 3.04, 6.42], [3.38, 6.62, 2.35], [9.92, 0.93, 8.69], [10.35, 5.74, 9.75], [8.37, 0.88, 0.54], [10.69, 8.87, 5.97], [6.58, 5.55, 5.4], [4.91, 4.04, 8.14], [4.86, 7.09, 7.52], [6.78, 9.11, 9.73], [0.8, 2.15, 4.18], [2.3, 1.14, 1.22], [2.82, 10.13, 6.18], [0.64, 7.83, 3.0], [4.28, 0.83, 9.01], [8.81, 0.47, 5.82], [0.45, 1.39, 8.49], [8.15, 3.58, 9.3], [2.81, 4.37, 4.41]], "Si": [[8.7, 1.89, 9.83], [3.29, 10.55, 4.5], [2.48, 7.76, 3.49], [2.94, 0.66, 7.49], [2.98, 3.82, 7.94], [5.32, 9.44, 2.53], [6.11, 7.68, 0.09], [2.61, 1.5, 10.1], [0.15, 8.96, 1.56], [8.47, 9.79, 10.4], [10.7, 6.09, 2.84], [9.12, 0.98, 2.37], [6.85, 4.4, 10.52], [2.96, 7.4, 0.6], [2.51, 2.66, 4.9], [5.96, 5.51, 7.45], [9.07, 6.58, 0.27], [8.66, 1.77, 7.23], [1.03, 9.48, 9.35], [3.44, 7.2, 8.88], [3.71, 4.3, 10.64], [9.44, 9.83, 7.05], [3.82, 1.97, 2.01], [2.95, 10.13, 1.35], [8.89, 5.29, 8.55], [0.51, 6.29, 8.1], [4.26, 6.94, 5.77], [5.05, 9.94, 10.01], [5.51, 2.33, 8.8], [1.14, 4.83, 10.62], [9.43, 4.76, 5.67], [10.44, 9.05, 4.08], [2.74, 4.87, 2.65], [7.73, 9.75, 5.06], [0.74, 2.95, 7.28], [9.15, 7.61, 5.94], [1.36, 0.97, 2.88], [9.84, 1.94, 4.87], [8.07, 4.38, 2.93], [8.15, 7.72, 2.45], [1.75, 8.6, 6.43], [0.17, 3.62, 3.23], [1.67, 5.39, 5.39], [6.79, 8.03, 8.09], [6.75, 1.64, 1.47], [5.22, 6.31, 2.79]]}}, "density": {"method": "It's an input.", "g_per_cm3": 2.57}, "pressure": {"method": "The static pressure at that density, in r²SCAN+rVV10 by our DFT code.", "known_error": "It was within 1.5 GPa of VASP's in 19 films. It depends on the quench, and isn't a prediction of a deposited film's stress.", "caution": "Some of these results are doubtful; see the notes after them.", "gpa": -11.8, "notes_on_the_results": {"caution": ["At this density the quenched network is strongly stretched, so the values below aren't those of a film that is free of stress."]}}, "thermal_conductivity": {"method": "Calculated by the harmonic theory of Allen and Feldman, in r²SCAN+rVV10 without spin, by our plane-wave PAW DFT code. That relaxed the cell's atoms again at its volume, to 0.003 eV/Å, and found its force constants by perturbation theory, at 500 eV and the k-point (¼, ¼, ¼). They were interpolated to 4×4×4 wavevectors. The long-ranged forces of the Born charges are left out in this cell, where the filled and empty levels at that k-point, which may be a defect's, lie within 0.5 eV, and the levels there are smeared by 0.05 eV. A mode's diffusivity sums its couplings to the others by the heat flux, and we gave that sum's delta function a Gaussian's standard deviation of 1.7 meV, which is four spacings of the lower half of the modes. The modes have Bose–Einstein statistics, and the structure is frozen at every temperature. Anharmonicity, the long free paths of sound waves, any electrons' heat and a film's interfaces are left out.", "known_error": "It failed its check, and can read far too low. For 17 films of silicon nitride, silicon and carbon at room temperature, it gave a median 0.7 of the measured value, and 0.4 to 1.0 for eight in ten. It told them apart no better than one constant does. Hydrogenated silicon came out at a third of the measured value, and a bulk diamond-like carbon at under a tenth. Three carbon films read 0.8 to 1.5 at room temperature, and 0.4 to 0.9 at 100 K.", "cautions": ["Some of these results are doubtful; see the notes after them."], "at_300_k_w_per_m_k": 1.36, "along_x_y_and_z_at_300_k_w_per_m_k": [1.28, 1.36, 1.44], "by_temperature_w_per_m_k": {"100 K": 0.562, "150 K": 0.883, "200 K": 1.11, "250 K": 1.26, "300 K": 1.36, "400 K": 1.48, "500 K": 1.55, "600 K": 1.59}, "notes_on_the_results": {"cautions": ["In this cell, halving or doubling the Gaussian changes the value at 300 K by 16%.", "In this cell, halving or doubling the Gaussian changes the value at 100 K by 31%."]}}, "run_times": ["r²SCAN+rVV10 relaxation, perturbation theory and Allen–Feldman sums in our DFT code (100 atoms): 407 s on 16 vCPUs (AMD EPYC)."]}